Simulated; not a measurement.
{"formula": "KHgUCl6", "space_group": "P-31c", "property": "altermagnetism and spin splitting", "method": {"name": "r²SCAN+rVV10", "program": "dft", "known_error": "Its classing of a given order agreed with a second analysis for all 137 antiferromagnets in our tests, so it is as sure as the calculated order and structure."}, "notes": ["These values belong to the calculated collinear order, which may well not be the real one, and another order would have others.", "The values leave out spin–orbit coupling.", "The remaining notes are on the crystal's structure and ground state.", "A partly filled 5f shell has several states in r²SCAN, and a calculation can end in one that is up to 0.1 eV per atom above the lowest, with another gap and another ranking of the magnetic orders. In our tests against measurement, r²SCAN bound uranium's fluorides and chlorides too strongly, by 0.06 to 0.24 eV per atom, and most at its highest valences.", "The moments on uranium are the spins alone, without the orbital moment, which opposes the spin and is usually as large or larger. The real moments on uranium, and their order, may be quite different, or they may vanish.", "r²SCAN puts the filled 5f levels of uranium too high and the empty ones too low, so the real gap may be much wider than r²SCAN's, as it was by 1.5 to 2 eV in our tests of three dioxides.", "With spin–orbit coupling a gap in r²SCAN+rVV10 is usually too narrow, so it needn't be nearer the real one than the gap without.", "r²SCAN+rVV10 can choose the wrong magnetic order, or give one to a crystal that really has none."], "caution": "The crystal's structure or ground state is in some doubt; see the notes after the results.", "values": {"is_altermagnet": false, "largest_spin_moment_within_a_sphere_μB": 1.15}, "structure": {"cell": {"a": 7.829, "c": 11.719}, "sites": [["K", "2c", "1/3", "2/3", 0.25], ["Hg", "2b", 0, 0, 0], ["U", "2d", "2/3", "1/3", 0.25], ["Cl", "12i", 0.0623, 0.4055, 0.6263]], "relaxed_in": "r²SCAN+rVV10", "starting_structure": "a calculated one from the Alexandria database"}, "ground_state": {"method": "r²SCAN+rVV10", "program": "dft", "energy_above_hull_meV_per_atom": 122, "magnetic_order": "antiferromagnetic"}, "notes_on_the_results": {"notes": ["In the calculated order, spins are opposed in 1/3 of the U–U pairs at 7.40 Å and in 2/3 at 7.83 Å. The real crystal's pattern can be another.", "It isn't an altermagnet, since a translation takes one spin's atoms to the other's, which makes the two spins' bands the same at every k-point. None of the orders that were searched is one.", "The remaining notes are on the crystal's structure and ground state.", "The crystal's relaxation moved far from the starting structure.", "The crystal's strongest bonds, judged by their lengths, formed layers before its relaxation, and now form a three-dimensional network.", "The spins lie 7.4 Å or more apart and hardly couple, so they would be paramagnetic at all but the lowest temperatures.", "The ground state's band edges weren't searched for again with spin–orbit coupling, so its gap with that may be too wide."]}}